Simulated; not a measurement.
{"fragment": "Mo(cyclo[C(CHCH3)CHCHCHCHCH])(PhEt)", "formula": "MoC16H19", "covered_by": "O*, 16 in the cell, or 9.1 a nm²", "abbreviations": {"PhEt": "ethylbenzene, C8H10"}, "face": "Mo(110)", "about": "Part of a network of reactions for the thermal atomic layer deposition of Mo on itself. The slab was cut from the crystal at rev-vdW-DF2's lattice (a = 3.149 Å), and is 6.7 Å thick, with its lowest 50% of atoms held. In rev-vdW-DF2's tests of this slab with Cl, CO and an adatom, a finer k-mesh than the energies' moved an energy of adsorption by up to 0.03 eV (1.5%), a wider cell (where the site was the same) by 0.02 eV (0.8%), and more held layers by 0.02 eV (0.9%), where the percentages are of those energies' mean size. ", "method": "Plane-wave PAW DFT in our DFT code. rev-vdW-DF2 made the structures and vibrations, from starts that learned potentials proposed, and r²SCAN+rVV10, optB88-vdW and RPBE are single points on those structures. optB88-vdW is close kin to rev-vdW-DF2, so their agreement shows little. RPBE has no dispersion, so it binds large fragments too weakly, to the slab and to each other. A star marks what is adsorbed. Energies are electronic, with no zero-point energy unless they say so. PET-MAD ran with D3 dispersion. The slab is Mo100, with its lowest 50 atoms held, in a cell of 1.75 nm² by 27.5 Å, with a dipole correction. Its k-mesh is 2×2 shifted for structures and 3×3 for energies, which are extrapolated from a Gaussian smearing of 0.2 eV. Each energy had a search for lower electronic states. rev-vdW-DF2's also tested for a magnet, and the other methods have spin only where it found one. In a bond or a structure the slab's atoms are marked (s) and the layer's (l), and z is from the slab's highest atom under the layer alone. Atoms count as bonded within 1.22 times the sum of their covalent radii plus 0.1 Å, and hollows of different stacking aren't told apart. Wavenumbers are with the slab held still, so by the reduced mass the stretch of a bond to one of its atoms is too low, by up to about half where that atom is much the lighter. The layer is held still too, so the stretch of a heavy atom's bond to one of its light atoms can be several times too low. The layer's copies are spectators, and whatever the equation names is added to them. Every structure has that same count, which stay whole on the slab but are arranged anew, and its energy is taken against the layer alone, as its own search arranged it, which needn't be the lowest way. What is added can squeeze the spectators into the rest of a small cell, which can cost more than on a wide face at this coverage. Only a metal atom that is added, bare or in a complex, may bond to spectators, and not if one of its ligands is their like. Any other bond to one counts as another species, and so as another step. Whether such a layer would form, or last at a process's temperature, isn't tested here.", "the_layer_alone_in_rev-vdW-DF2": {"copies_by_their_bonds": {"O to 3 Mo": 15, "O to 4 Mo": 1}}, "known_errors": ["Against 9 binding energies of H, O and small molecules on Ru, Rh and Ir, derived from measurements, the mean absolute error was 0.33 eV (29% of the mean size) in rev-vdW-DF2, 0.49 (43%) in r²SCAN+rVV10, 0.33 (29%) in optB88-vdW and 0.29 (25%) in RPBE. In rev-vdW-DF2, all of them were too strong. RPBE's error is mostly that of NH₃ and two alkanes, which it binds too weakly or not at all. In rev-vdW-DF2, 7 differences between them of over 0.2 eV (0.61 on average) were 25% off, and 100% had the right sign. So rev-vdW-DF2 missed our pass mark (0.2 eV and 25%, with differences under 50% off and 85% right in sign). Trends between faces are barely tested. No measured case had a halogen, a precursor or a large ligand, or was on Mo or a compound.", "In all 26 whole reactions that were checked against tabulated enthalpies (of metal halides, carbonyls and RuO₄), all four methods put the way from the gaseous precursor to the film too far uphill, by a mean 1.6 to 1.9 eV a molecule (47% to 57% of the mean size). Their spread doesn't show this error, and how it's shared among the steps is unknown.", "That check is of clean faces. Among spectators only two values were checked, water's binding among O on Ru and CO's barrier to burning among O on Rh (with 0.44 of a layer, against the measured 0.5), and the mean absolute error was 0.18 eV (20% of the mean size) in rev-vdW-DF2, 0.33 (37%) in r²SCAN+rVV10, 0.18 (21%) in optB88-vdW and 0.27 (30%) in RPBE. These are too few for a pass.", "A lower arrangement may exist. A fragment that is no step's reactant has seldom had such a start.", "Of 161 random states and tops on covered faces, a search twice as long from another seed found one lower by over 0.1 eV for 29 (18%), by 1.12 eV at most, and only a higher one for 25. It found one for 1 of the 2 that had none.", "In 14 random cases with no spin in the narrower cells, VASP's r²SCAN+rVV10 gave the saddles' heights over their two ends within 0.008 eV of this program's on average (1.0% of their mean size), and 0.04 eV at worst."], "search": "The learned potential PET-MAD relaxed 56 starts, and then 32 changes to the lowest. One more had DFT's state on the clean face, held while the spectators settled. Some were set aside, as it broke up (4 starts). Another learned potential relaxed the lowest again. DFT relaxed 5 of the proposed structures.", "reaction": "Mo(solid) + 16 CH4(g) → Mo(cyclo[C(CHCH3)CHCHCHCHCH])(PhEt)* + 22.5 H2(g)", "its_energy_eV": {"covered": {"rev-vdW-DF2": 13.4, "r²SCAN+rVV10": 15.15, "optB88-vdW": 13.44, "RPBE": 19.63, "range": "6.23 eV, 40% of their mean size (1.75 eV without RPBE)", "signs": "agree"}, "clean": {"rev-vdW-DF2": 11.32, "r²SCAN+rVV10": 12.92, "optB88-vdW": 11.62, "RPBE": 17.42}}, "rise_from_the_clean_face_eV": {"rev-vdW-DF2": 2.08, "r²SCAN+rVV10": 2.23, "optB88-vdW": 1.82, "RPBE": 2.21, "range": "0.41 eV, 20% of their mean size (0.41 eV without RPBE)", "signs": "agree"}, "in_rev-vdW-DF2": {"bonded": "Mo to 4 Mo; C to 1 Mo (×7); H to 1 Mo; C to 2 Mo; Mo to a spectator's O", "bonded_on_the_clean_face": "Mo to 4 Mo; C to 1 Mo (×8); C to 2 Mo (×4); C to 3 Mo (×2); H to 1 Mo", "bonds_to_the_slab_Å": {"Mo1–Mo(s)": [2.65, 2.92, 2.94, 3.28], "C20–Mo(s)": [2.54], "H21–Mo(s)": [2.02], "C24–Mo(s)": [2.35, 2.57], "C26–Mo(s)": [2.38], "C27–Mo(s)": [2.2], "C29–Mo(s)": [2.51], "C31–Mo(s)": [2.31], "C33–Mo(s)": [2.53], "C35–Mo(s)": [2.32]}, "own_bonds_Å": {"C2–C6": 1.53, "Mo1–C9": 2.39, "C6–C9": 1.51, "Mo1–C10": 2.36, "C9–C10": 1.41, "Mo1–C12": 2.26, "C10–C12": 1.44, "Mo1–C14": 2.37, "C12–C14": 1.43, "Mo1–C16": 2.38, "C14–C16": 1.4, "Mo1–C18": 2.33, "C9–C18": 1.43, "C16–C18": 1.43, "C20–H21": 1.17, "C20–C24": 1.5, "C24–C26": 1.47, "Mo1–C27": 2.43, "C26–C27": 1.48, "Mo1–H28": 1.92, "C27–H28": 1.15, "C27–C29": 1.47, "C29–C31": 1.43, "C31–C33": 1.41, "C26–C35": 1.42, "C33–C35": 1.46}, "bader_charge_e": -0.29, "bader_charges_e": {"Mo1": 0.94, "C2": 0.03, "C6": 0.05, "C9": -0.06, "C10": -0.13, "C12": -0.16, "C14": -0.09, "C16": -0.1, "C18": -0.15, "C20": -0.05, "C24": -0.28, "C26": -0.11, "C27": -0.34, "C29": -0.2, "C31": -0.14, "C33": -0.15, "C35": -0.17}, "work_function_eV": {"the_layer_alone": 5.62, "with_it": 4.23}, "wavenumbers_cm-1": "45 67 78 93 116 121 129 148 156 178 204 225 235 239 247 251 255 278 284 309 328 339 387 408 409 455 460 471 516 538 540 553 589 614 620 711 742 756 787 792 799 814 827 838 851 855 879 881 927 943 947 959 978 980 998 1000 1011 1035 1057 1066 1068 1110 1113 1124 1132 1164 1194 1235 1237 1264 1280 1288 1318 1319 1351 1352 1373 1374 1387 1398 1416 1421 1434 1445 1452 1453 1464 1496 1521 2169 2375 2909 2941 2946 2958 2972 3018 3028 3031 3042 3051 3070 3072 3074 3079 3100 3109 3116", "to_the_nearest_spectators_Å": ["Mo1–O(l) 2.13", "H8–O(l) 2.36", "H13–O(l) 2.50"], "structure_Å": "Mo1 0.00 0.00 2.09; C2 -2.27 -3.61 4.05; H3 -2.92 -3.48 3.17; H4 -2.12 -4.69 4.17; H5 -2.80 -3.23 4.94; C6 -0.92 -2.91 3.87; H7 -0.26 -3.15 4.72; H8 -0.42 -3.33 2.98; C9 -0.99 -1.41 3.74; C10 -2.02 -0.77 3.02; H11 -2.84 -1.35 2.59; C12 -2.02 0.66 2.86; H13 -2.85 1.15 2.36; C14 -1.10 1.46 3.60; H15 -1.16 2.55 3.54; C16 -0.09 0.82 4.33; H17 0.67 1.42 4.83; C18 0.02 -0.60 4.34; H19 0.83 -1.08 4.89; C20 4.91 -1.28 2.40; H21 5.72 -1.57 1.60; H22 4.71 -2.25 2.87; H23 5.49 -0.63 3.07; C24 3.65 -0.64 1.88; H25 2.76 -1.19 2.21; C26 3.46 0.82 1.96; C27 2.05 1.29 2.02; H28 1.60 0.70 2.89; C29 1.81 2.74 2.07; H30 0.85 3.07 2.48; C31 2.91 3.64 2.25; H32 2.72 4.63 2.65; C33 4.24 3.17 2.11; H34 5.05 3.83 2.43; C35 4.53 1.75 2.03; H36 5.53 1.41 2.32; Mo(s) -0.65 -1.05 -0.25; Mo(s) -1.37 1.51 -0.04; Mo(s) 2.13 -1.14 -0.14; Mo(s) 1.32 1.49 -0.05; Mo(s) 4.80 -1.07 -0.13; Mo(s) 4.07 1.55 -0.23; Mo(s) 3.21 4.11 0.00; O(l) 0.65 -1.81 1.18; O(l) -1.18 -4.49 1.08; O(l) -3.73 3.12 1.09"}, "notes": ["Mo(cyclo[C(CHCH3)CHCHCHCHCH])(PhEt)* is bound differently on the clean face (Mo to 4 Mo; C to 1 Mo (×8); C to 2 Mo (×4); C to 3 Mo (×2); H to 1 Mo), so the two faces' values are of unlike states."], "doubts": ["Some of these results are doubtful; see the notes after them."], "notes_on_the_results": {"doubts": ["Mo(cyclo[C(CHCH3)CHCHCHCHCH])(PhEt)* has a ring that lies on the surface, and holds its Mo by only one carbon, so it's well on the way to splitting.", "Mo(cyclo[C(CHCH3)CHCHCHCHCH])(PhEt)* on the clean face has a ring that lies on the slab, and holds its Mo by only one carbon, so it's well on the way to splitting."]}, "run_times": ["a search for a fragment's layers with the learned potential PET-MAD (137 atoms): 3,365 s on 16 vCPUs (AMD EPYC).", "anneals by molecular dynamics, and relaxations with a learned potential, and not DFT (116 atoms): 121 s on one shared H100.", "relaxations with a learned potential, and not DFT, 2 runs (116 to 152 atoms): 2 s each on one shared H100.", "rev-vdW-DF2 relaxation of a slab in our DFT code, 9 runs (116 to 152 atoms): 97 to 1,045 s each on 16 vCPUs (AMD EPYC).", "rev-vdW-DF2 single point on a slab in our DFT code, with a search for lower electronic states, 2 runs (116 atoms): 69 to 389 s each on 16 vCPUs (AMD EPYC).", "a search for a fragment's poses with the learned potential PET-MAD (136 atoms): 613 s on 16 vCPUs (AMD EPYC).", "a search for a fragment's poses among spectators with the learned potential PET-MAD (152 atoms): 910 s on 16 vCPUs (AMD EPYC).", "a search for spectators' places around a held fragment with the learned potential PET-MAD (152 atoms): 180 s on 16 vCPUs (AMD EPYC).", "a run of our DFT code that needed more memory, 2 runs (116 to 152 atoms): 292 to 295 s each on 16 vCPUs (AMD EPYC).", "rev-vdW-DF2 single point on a slab in our DFT code, with a search for lower electronic states, 2 runs (116 to 152 atoms): 346 to 1,243 s each on 32 vCPUs (AMD EPYC, Intel Xeon).", "r²SCAN+rVV10 single point on a slab in our DFT code, with a search for lower electronic states, 2 runs (116 to 152 atoms): 431 to 479 s each on 16 vCPUs (AMD EPYC).", "optB88-vdW single point on a slab in our DFT code, with a search for lower electronic states, 2 runs (116 to 152 atoms): 127 to 677 s each on 16 vCPUs (AMD EPYC, Intel Xeon).", "RPBE single point on a slab in our DFT code, with a search for lower electronic states, 2 runs (116 to 152 atoms): 109 to 114 s each on 16 vCPUs (AMD EPYC).", "rev-vdW-DF2 force constants of an adsorbate by finite differences in our DFT code, 6 runs (152 atoms): 1,640 to 2,803 s each on 16 vCPUs (AMD EPYC, Intel Xeon)."]}